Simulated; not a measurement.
{"fragment": "CH3C(C)C(CH)CH3", "formula": "C6H7", "face": "RuAl(110)", "about": "Part of a network of reactions for the thermal atomic layer deposition of RuAl on itself. The slab was cut from the crystal at rev-vdW-DF2's lattice (a = 2.993 Å), and is 6.3 Å thick, with its lowest 50% of atoms held and Al and Ru outermost. In rev-vdW-DF2 its surface energy is 42% above that of the lowest face that was tried, (100), at chemical potentials midway between those of the film's equilibria with its two neighbouring solids. In rev-vdW-DF2's tests of this slab with Cl, CO and an adatom, a finer k-mesh than the energies' moved an energy of adsorption by up to 0.007 eV (0.4%), a wider cell (where the site was the same) by 0.01 eV (0.6%), and more held layers by 0.05 eV (2.7%), where the percentages are of those energies' mean size. The clean slab has no moment in rev-vdW-DF2, but r²SCAN+rVV10 has a magnetic state that is 1 meV an atom lower, which isn't used.", "method": "Plane-wave PAW DFT. rev-vdW-DF2 made the structures and vibrations, from starts that learned potentials proposed, and r²SCAN+rVV10, optB88-vdW and RPBE are single points on those structures. optB88-vdW is close kin to rev-vdW-DF2, so their agreement shows little, and RPBE has no dispersion, so it binds large fragments too weakly. A star marks what is adsorbed. Each fragment is alone in its cell on a clean face, where a film that grows is crowded and rough. Energies are electronic, with no zero-point energy unless they say so. The slab is Al32Ru32, with its lowest 32 atoms held, in a cell of 1.01 nm² by 25 Å, with a dipole correction. Its k-mesh is 2×2 shifted for structures and 3×3 for energies, which are extrapolated from a Gaussian smearing of 0.2 eV. Each energy had a search for lower electronic states. rev-vdW-DF2's also tested for a magnet, and the other methods have spin only where it found one. Free molecules and solids were relaxed in rev-vdW-DF2 too, in cells and meshes of their own, and each method has one cutoff for them and the slab. Atoms count as bonded within 1.22 times the sum of their covalent radii plus 0.1 Å, and hollows of different stacking aren't told apart. Wavenumbers are with the slab held still, so by the reduced mass the stretch of a bond to one of its atoms is too low, by up to about half where that atom is much the lighter.", "search": "The learned potential PET-MAD relaxed 112 starts, which were made by docking it at random sites. It then tried 96 changes to the lowest. Another learned potential relaxed 144 more starts. DFT relaxed 5 of the proposed structures.", "known_errors": ["Against 9 binding energies of H, O and small molecules on Ru, Rh and Ir, derived from measurements, the mean absolute error was 0.33 eV (29% of the mean size) in rev-vdW-DF2, 0.49 (43%) in r²SCAN+rVV10, 0.33 (29%) in optB88-vdW and 0.29 (25%) in RPBE. In rev-vdW-DF2, all of them were too strong. RPBE's error is mostly that of NH₃ and two alkanes, which it binds too weakly or not at all. In rev-vdW-DF2, 7 differences between them of over 0.2 eV (0.61 on average) were 25% off, and 100% had the right sign. So rev-vdW-DF2 missed our pass mark (0.2 eV and 25%, with differences under 50% off and 85% right in sign). Trends between faces are barely tested. No measured case had a halogen, a precursor or a large ligand, or was on Mo or a compound.", "A random 75 early fragments were searched again, about three times as hard and from another seed. In rev-vdW-DF2 that found a state over 0.1 eV lower (3% of a mean formation energy) in 6 of them, by at most 0.8 eV. The larger ones among them had had about 50 to 65 starts on PET-MAD, where later ones have 112."], "first_starts_that_became_something_else_on_PET-MAD": {"cyclo[C(C)(CH3)C(CH3)CH]*": 2, "CH3C(CH)CCCH3*": 1, "CH3CC(CH3)CHC*": 1, "cyclo[C(CH3)C(CH3)CCH]*": 1, "others": 1}, "formation_energy_eV": {"reaction": "6 CH4(g) → CH3C(C)C(CH)CH3* + 8.5 H2(g)", "rev-vdW-DF2": 4.79, "r²SCAN+rVV10": 5.38, "optB88-vdW": 4.87, "RPBE": 6.7, "range": "1.91 eV, 35% of their mean size (0.59 eV without RPBE)", "signs": "agree"}, "in_rev-vdW-DF2": {"bonded": "C to 1 Al and 2 Ru (×2); H to 1 Ru", "bonds_to_the_slab_Å": {"C1–Ru(s)": [2.01, 2.02], "C1–Al(s)": [2.1], "C8–Ru(s)": [2.07, 2.28], "C8–Al(s)": [2.17], "H9–Ru(s)": [1.92]}, "own_bonds_Å": {"C1–C2": 1.41, "C2–C3": 1.5, "C2–C7": 1.43, "C7–C8": 1.42, "C8–H9": 1.18, "C7–C10": 1.5}, "bader_charge_e": -1.39, "bader_charges_e": {"C1": -0.79, "C2": -0.03, "C3": 0.02, "C7": -0.0, "C8": -0.68, "C10": 0.02}, "work_function_eV": {"clean": 4.91, "with_it": 4.3}, "d_band_centre_of_the_bonded_atoms_when_clean_eV": -0.83, "largest_move_of_a_slab_atom_Å": 0.18, "wavenumbers_cm-1": "54 102 113 120 137 244 250 283 308 326 432 530 540 585 612 626 778 960 976 983 1006 1084 1229 1273 1347 1355 1362 1382 1417 1429 1438 1441 2206 2923 2926 2971 2974 3016 3017", "poses_and_their_eV_above_it_on_the_structures_mesh": [["C to 1 Al and 2 Ru (×2); H to 1 Ru", 0.0], ["C to 1 Al and 2 Ru (×2)", 0.09], ["C to 2 Al and 2 Ru; C to 1 Ru (×2); C to 1 Al and 2 Ru", 0.29]], "structure_Å": "C1 0.00 0.00 1.27; C2 -0.75 -0.03 2.46; C3 -0.67 1.03 3.52; H4 -0.17 0.64 4.43; H5 -1.66 1.38 3.83; H6 -0.09 1.89 3.17; C7 -1.56 -1.20 2.59; C8 -1.50 -2.09 1.49; H9 -1.76 -3.18 1.86; C10 -2.35 -1.48 3.83; H11 -3.09 -0.69 4.02; H12 -2.89 -2.44 3.75; H13 -1.70 -1.52 4.72; Al(s) -1.28 1.05 -0.02; Ru(s) -0.20 -1.53 -0.03; Ru(s) 1.35 0.93 0.10; Al(s) -2.94 -1.36 0.03; Ru(s) -1.94 -3.80 0.05"}, "run_times": ["a search for a fragment's poses with the learned potential PET-MAD (77 atoms): 413 s on 16 vCPUs (AMD EPYC).", "relaxations with a learned potential, and not DFT (77 atoms): 19 s on one shared H100.", "rev-vdW-DF2 relaxation of a slab, 6 runs (64 to 77 atoms): 22 to 421 s each on 16 vCPUs (AMD EPYC, Intel Xeon).", "rev-vdW-DF2 single point on a slab, with a search for lower electronic states, 3 runs (64 to 77 atoms): 15 to 615 s each on 16 vCPUs (AMD EPYC, Intel Xeon).", "r²SCAN+rVV10 single point on a slab, with a search for lower electronic states, 2 runs (64 to 77 atoms): 152 to 202 s each on 16 vCPUs (AMD EPYC, Intel Xeon).", "optB88-vdW single point on a slab, with a search for lower electronic states, 2 runs (64 to 77 atoms): 29 to 99 s each on 16 vCPUs (AMD EPYC, Intel Xeon).", "RPBE single point on a slab, with a search for lower electronic states, 2 runs (64 to 77 atoms): 24 to 49 s each on 16 vCPUs (AMD EPYC, Intel Xeon).", "rev-vdW-DF2 force constants of an adsorbate by finite differences in the DFT code, 3 runs (77 atoms): 372 to 481 s each on 16 vCPUs (Intel Xeon)."]}